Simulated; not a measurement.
{"formula": "BaCaSn3", "space_group": "P4_2/mmc", "property": "plasma frequency and Fermi velocity", "method": {"name": "r²SCAN", "program": "The DFT code and BoltzTraP2 26.3.1", "known_error": "In our tests on 28 metals, its plasma frequencies missed the measured ones by 13% in the median and were mostly too high, most of all in the magnets Fe and FeSn, at 1.7 and 2.6 times the measured."}, "notes": ["BoltzTraP2 interpolated the bands from 429 irreducible k-points. The sums over the Fermi surface are at 300 K, without spin–orbit coupling. The plasma frequency is Drude's, unscreened. All electrons are taken to have one mean free path λ, which isn't calculated. Correlations that make electrons heavier are left out."], "caution": "The crystal's structure or ground state is in some doubt; see the notes after the results.", "values": {"plasma_frequency_eV": 3.17, "rms_fermi_velocity_1e5_m_per_s": 6.11, "resistivity_times_mean_free_path_1e-16_ohm_m2": 32.1, "lowest_plasma_frequency_eV": 2.84, "highest_plasma_frequency_eV": 3.74, "resistivity_times_mean_free_path_along_best_axis_1e-16_ohm_m2": 24.8, "resistivity_times_mean_free_path_along_worst_axis_1e-16_ohm_m2": 37.7}, "structure": {"cell": {"a": 4.92, "c": 13.649}, "sites": [["Ba", "2e", 0, 0, 0.25], ["Ca", "2c", 0, 0.5, 0], ["Sn", "2d", 0, 0.5, 0.5], ["Sn", "4h", 0.5, 0.5, 0.1466]], "relaxed_in": "r²SCAN", "starting_structure": "a calculated one from the Alexandria database"}, "ground_state": {"method": "r²SCAN", "program": "dft", "energy_above_hull_meV_per_atom": 70, "magnetic_order": "none"}, "notes_on_the_results": {"notes": ["The plasma frequency is 2.84 eV in the ab plane and 3.74 along c, with a root mean square of 3.17. On their own k-mesh, these sums have 0.34 states per eV and atom at the Fermi level.", "The resistivity times λ is 37.7 × 10⁻¹⁶ Ω m² in the ab plane and 24.8 along c, with a harmonic mean of 32.1.", "The remaining notes are on the crystal's structure and ground state.", "Another structure of this formula, a measured one (COD 4308071) in space group Cmce, lies 58 meV per atom below the crystal."]}, "run_times": {"this_property": ["r²SCAN single point with band energies (10 atoms, 128 k-points, bands at 40 k-points): 19 s on 4 vCPUs (AMD EPYC).", "r²SCAN single point with band energies, 6 runs (10 atoms, 128 k-points): from 11 s (bands at 72 k-points) to 33 s (bands at 320 k-points) on 16 vCPUs, summing to 2.3 min.", "BoltzTraP2, band interpolation and Boltzmann transport, 4 runs (10 atoms): from 5 s (4 bands, 40 irreducible k-points) to 7 s (5 bands, 429 irreducible k-points) on 4 vCPUs (AMD EPYC), summing to 23 s.", "Together these used 40 vCPU-minutes."]}}